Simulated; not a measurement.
{"formula": "Sc14MgZr", "space_group": "Amm2", "property": "plasma frequency and Fermi velocity", "method": {"name": "r²SCAN", "program": "The DFT code and BoltzTraP2 26.3.1", "known_error": "In our tests on 28 metals, its plasma frequencies missed the measured ones by 13% in the median and were mostly too high, most of all in the magnets Fe and FeSn, at 1.7 and 2.6 times the measured."}, "notes": ["BoltzTraP2 interpolated the bands from 595 irreducible k-points. The sums over the Fermi surface are at 300 K, without spin–orbit coupling. The plasma frequency is Drude's, unscreened. All electrons are taken to have one mean free path λ, which isn't calculated. Correlations that make electrons heavier are left out.", "These are the figures of the magnetic order that is given, and can change much with that order."], "caution": "The crystal's structure or ground state is in some doubt; see the notes after the results.", "structure": {"cell": {"a": 10.043, "b": 7.779, "c": 10.075}, "sites": [["Sc", "2a", 0, 0, 0], ["Sc", "2a", 0, 0, 0.4481], ["Sc", "4c", 0.2305, 0, 0.2202], ["Sc", "4c", 0.2763, 0, 0.6589], ["Sc", "4d", 0, 0.2036, 0.7207], ["Sc", "4e", 0.5, 0.2101, 0.1654], ["Sc", "8f", 0.2525, 0.2183, 0.9406], ["Mg", "2b", 0.5, 0, 0.8936], ["Zr", "2b", 0.5, 0, 0.4309]], "relaxed_in": "r²SCAN", "starting_structure": "a calculated one from the Alexandria database"}, "values": {"plasma_frequency_eV": 0.96, "rms_fermi_velocity_1e5_m_per_s": 1.03, "resistivity_times_mean_free_path_1e-16_ohm_m2": 59.6, "lowest_plasma_frequency_eV": 0.89, "highest_plasma_frequency_eV": 1.04, "resistivity_times_mean_free_path_along_best_axis_1e-16_ohm_m2": 50.4, "resistivity_times_mean_free_path_along_worst_axis_1e-16_ohm_m2": 70.6, "spin_polarisation_of_current_percent": 30}, "ground_state": {"method": "r²SCAN", "program": "dft", "energy_above_hull_meV_per_atom": 67, "magnetic_order": "ferrimagnetic", "kind_of_order_is_decided_in_this_method": false}, "notes_on_the_results": {"notes": ["The plasma frequency is 1.04 eV along a, 0.94 along c and 0.89 along b, with a root mean square of 0.96.", "The resistivity times λ is 50.4 × 10⁻¹⁶ Ω m² along a, 61.1 along c and 70.6 along b, with a harmonic mean of 59.6.", "The mean plasma frequency is 0.78 eV for the majority spin and 0.57 eV for the minority spin, which add in squares. In these sums the two spins have 0.45 and 0.38 states per eV and atom, with root-mean-square velocities of 1.12 and 0.90 × 10⁵ m/s. With one relaxation time, the current's spin polarisation is 30%, in favour of the majority spin.", "The remaining notes are on the crystal's structure and ground state.", "The magnetic order is undecided, since the lowest states are too close to rank with confidence. DFT often gives a metal weak moments that the real one lacks, so this one's may not be real."]}, "run_times": {"this_property": ["r²SCAN single point with band energies, 7 runs (16 atoms, 240 k-points, spin-polarised): from 52 s (bands at 42 k-points) to 5.8 min (bands at 595 k-points) on 16 vCPUs, summing to 22 min.", "BoltzTraP2, band interpolation and Boltzmann transport, 4 runs (16 atoms): from 4 s (26 bands, 117 irreducible k-points) to 10 s (27 bands, 595 irreducible k-points) on 4 vCPUs (AMD EPYC), summing to 24 s.", "Together these used 5.9 vCPU-hours."]}}